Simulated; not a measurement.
{"formula": "Rb2AcNp2O7", "space_group": "P2_1", "property": "electric field gradients and quadrupole couplings", "method": {"name": "r²SCAN+U (U = 1 eV on Np)", "program": "dft", "known_error": "In our tests on 74 crystals, none a known magnet or with a U, 83 quadrupole couplings lay typically 10% from the measured ones, but small ones can be far off, and in four salts with nearly degenerate d orbitals Fe's Mössbauer splittings were mostly 1.6 to 3 times too large."}, "notes": ["The gradients are for atoms at rest. Vzz is the tensor's principal value of largest size. A coupling is the size of eQVzz/h, for the isotope's tabulated quadrupole moment Q (Stone, IAEA, INDC(NDS)-0833, 2021). A site's number counts its element's sites in the structure's order.", "Spin–orbit coupling is left out, which can move the gradients at and beside Np. In our tests it moved some heavy elements' by next to nothing, and Bi's in Bi₂Se₃ by over half.", "We haven't compared a gradient at Ac with measurement, so the known error doesn't cover it.", "The gradients are those of the magnetic state, whose order, uneven filling of the orbitals or slight distortion can give a site a gradient or an asymmetry that the structure's symmetry forbids. Where it makes a site's atoms differ, the largest is given. An NQR line leaves out the hyperfine field of that order, which would split it.", "The remaining notes are on the crystal's structure and ground state.", "The ground state's moments on neptunium are the spins alone, without the orbital moments that spin–orbit coupling brings. The real moments on neptunium, and their order, may be quite different, or they may vanish.", "With spin–orbit coupling a gap in r²SCAN+U is usually too narrow, so it needn't be nearer the real one than the gap without.", "r²SCAN+U can choose the wrong magnetic order, or give one to a crystal that really has none.", "With a U, an order of the f orbitals can distort a crystal far more than it really does."], "caution": "Some of these results are doubtful; see the notes after them.", "values": {"sites": {"Rb1": {"Vzz_1e21_V_per_m2": -3.15, "asymmetry": 0.7, "Vzz_axis": "at 30° to its shortest bond (to O)", "isotope": "87Rb", "quadrupole_coupling_size_MHz": 10.2, "highest_NQR_line_MHz": 5.48}, "Rb2": {"Vzz_1e21_V_per_m2": -3.69, "asymmetry": 0.58, "Vzz_axis": "at 27° to its shortest bond (to O)", "isotope": "87Rb", "quadrupole_coupling_size_MHz": 11.9, "highest_NQR_line_MHz": 6.28}, "Ac": {"Vzz_1e21_V_per_m2": 32.2, "asymmetry": 0.12}, "Np1": {"Vzz_1e21_V_per_m2": null}, "Np2": {"Vzz_1e21_V_per_m2": null}, "O1": {"Vzz_1e21_V_per_m2": -1.44, "asymmetry": 0.87, "isotope": "17O", "quadrupole_coupling_size_MHz": 0.889, "highest_NQR_line_MHz": 0.24}, "O2": {"Vzz_1e21_V_per_m2": 1.51, "asymmetry": 0.22, "isotope": "17O", "quadrupole_coupling_size_MHz": 0.932, "highest_NQR_line_MHz": 0.277}, "O3": {"Vzz_1e21_V_per_m2": -1.42, "asymmetry": 0.62, "isotope": "17O", "quadrupole_coupling_size_MHz": 0.881, "highest_NQR_line_MHz": 0.248}, "O4": {"Vzz_1e21_V_per_m2": 2.06, "asymmetry": 0.32, "isotope": "17O", "quadrupole_coupling_size_MHz": 1.27, "highest_NQR_line_MHz": 0.374}, "O5": {"Vzz_1e21_V_per_m2": -1.18, "asymmetry": 0.87, "isotope": "17O", "quadrupole_coupling_size_MHz": 0.731, "highest_NQR_line_MHz": 0.198}, "O6": {"Vzz_1e21_V_per_m2": -0.86, "asymmetry": 0.35, "isotope": "17O", "quadrupole_coupling_size_MHz": 0.53, "highest_NQR_line_MHz": 0.155}, "O7": {"Vzz_1e21_V_per_m2": -1.68, "asymmetry": 0.2, "isotope": "17O", "quadrupole_coupling_size_MHz": 1.04, "highest_NQR_line_MHz": 0.31}}}, "structure": {"cell": {"a": 6.138, "b": 6.159, "c": 12.004, "beta": 104.66}, "sites": [["Rb", "2a", 0.0462, 0, 0.1072], ["Rb", "2a", 0.4447, 0.0002, 0.8909], ["Ac", "2a", 0.2605, 0.0373, 0.5001], ["Np", "2a", 0.1479, 0.5013, 0.3142], ["Np", "2a", 0.3471, 0.5028, 0.6964], ["O", "2a", 0.031, 0.689, 0.6861], ["O", "2a", 0.096, 0.5124, 0.1469], ["O", "2a", 0.1534, 0.1887, 0.6852], ["O", "2a", 0.1693, 0.4797, 0.4918], ["O", "2a", 0.4001, 0.7765, 0.3643], ["O", "2a", 0.4567, 0.2823, 0.3637], ["O", "2a", 0.4719, 0.5099, 0.8704]], "relaxed_in": "r²SCAN+U (U = 1 eV on Np)", "starting_structure": "a calculated one from the Alexandria database"}, "ground_state": {"method": "r²SCAN+U", "program": "dft", "energy_above_hull_meV_per_atom": 11, "magnetic_order": "antiferromagnetic", "kind_of_order_is_decided_in_this_method": false}, "notes_on_the_results": {"notes": ["In 10²¹ V/m², Vzz comes out as +12.5 (asymmetry 0.32) at Np1 and −7.32 (asymmetry 0.61) at Np2. That isn't given as a value, since the f shell may be partly filled, and this calculation can't be relied on for which of its orbitals are filled.", "Where the asymmetry is near 1, Vzz's sign and axis say little.", "The remaining notes are on the crystal's structure and ground state.", "The crystal's relaxation began in space group I4/mmm with 12 atoms in the primitive cell, and didn't keep that symmetry.", "The magnetic order is undecided, since the lowest states are too close to rank with confidence.", "The gap depends on the order: in r²SCAN+U and on the same k-points, another state, with a net moment of 5.0 μB per formula unit, has a gap that is 0.09 eV narrower.", "Against the structure on which the magnetic orders were first compared, the lowest one's relaxation shifts atoms by up to 0.49 Å.", "The electrons with a U may settle in several states, and this is the lowest that a search found in this cell."]}, "run_times": {"this_property": ["r²SCAN+U single point with electric field gradients (48 atoms, 48 k-points, spin-polarised): 16 min on 16 vCPUs (Intel Xeon)."]}}